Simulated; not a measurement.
{"formula": "GdAl2", "space_group": "Fd-3m", "property": "the elastic constants, and the bulk, shear and Young's moduli, in a hybrid", "method": {"name": "small strains in a hybrid, starting from the crystal as relaxed in r²SCANh", "program": "dft", "run_in": "r²SCANh", "in_general": "The crystal is strained slightly along each independent direction, in the hybrid that relaxed it and its own magnetic order. Each cell's atoms are relaxed on a coarse k-mesh, and r²SCAN's change of stress on a fine one corrects for that, except in a magnetic or correlated insulator, or where a strain nearly closes r²SCAN's gap. The moduli are Hill's means at 0 K. The DFT code relaxes the crystal and each strained cell's atoms, and gives the stresses. Our own scripts combine them and fit the constants.", "caveats": ["Those differ slightly, which adds to the error of any difference between the runs, and can by itself fail a check."]}, "caution": "Some of these results are doubtful; see the notes after them.", "values": {"bulk_modulus_in_GPa": 83, "shear_modulus_in_GPa": 72, "Young's_modulus_in_GPa": 167}, "structure": {"origin_choice": 2, "cell": {"a": 7.889}, "sites": [["Gd", "8a", 0.125, 0.125, 0.125], ["Al", "16d", 0.5, 0.5, 0.5]], "relaxed_in": "r²SCANh", "starting_structure": "a calculated one from the Materials Project"}, "notes_on_the_results": {"notes": ["The DFT code strained the relaxed crystal in r²SCANh. Its largest moment is 7.29 μB. Its stresses are corrected for a coarse k-mesh by runs of r²SCAN. r²SCAN has next to no gap there, so that correction is rough. With unscreened exchange a metal's shear constants may be further off.", "Elastic constants in GPa (atoms relaxed under strains of about 2%): C₁₁ = 182, C₁₂ = 33.4, C₄₄ = 70.1.", "A polycrystal, by Hill's mean: bulk modulus 82.9 GPa, shear modulus 71.7 GPa, Young's modulus 167 GPa, Poisson's ratio 0.16.", "With 216 k-points on the coarse mesh in place of 125, the bulk and shear moduli are 83.0 and 70.1 GPa, and single strains' stiffnesses move by up to 3%.", "Held at the hybrid's lattice and not its own, and with its atoms relaxed, r²SCAN gives a bulk modulus of 81.7 GPa and a shear modulus of 68.5 GPa."], "on_the_method": {"caveats": ["The DFT code strained the relaxed crystal in r²SCANh. Its largest moment is 7.29 μB. Its stresses are corrected for a coarse k-mesh by runs of r²SCAN.", "r²SCAN has next to no gap there, so that correction is rough. With unscreened exchange a metal's shear constants may be further off.", "With 216 k-points on the coarse mesh in place of 125, the bulk and shear moduli are 83.0 and 70.1 GPa, and single strains' stiffnesses move by up to 3%."]}}, "run_times": {"this_calculation": ["r²SCAN relaxation in a fixed cell for the elastic constants, 3 runs (6 atoms, 12×12×12 k-mesh, spin-polarised): from 10 s (1 step) to 75 s (3 steps) on 16 vCPUs (AMD EPYC), summing to 1.9 min.", "r²SCANh relaxation in a fixed cell for the elastic constants, 3 runs (6 atoms, 5×5×5 k-mesh, spin-polarised): from 68 s (1 step) to 2.9 min (3 steps) on 16 vCPUs, summing to 6.6 min.", "r²SCAN single point for the elastic constants, 5 runs (6 atoms, spin-polarised): from 5 s (5×5×5 k-mesh) to 9 s (6×6×6 k-mesh) on 4 vCPUs (AMD EPYC), summing to 35 s.", "r²SCAN single point for the elastic constants (6 atoms, 12×12×12 k-mesh, spin-polarised): 19 s on 4 vCPUs (AMD EPYC).", "r²SCAN single point for the elastic constants, 2 runs (6 atoms, 12×12×12 k-mesh, spin-polarised): 17 to 21 s each on 16 vCPUs (AMD EPYC).", "r²SCANh single point for the elastic constants, 2 runs (6 atoms, 6×6×6 k-mesh, spin-polarised): 2.3 to 2.4 min each on 16 vCPUs (Intel Xeon).", "Together these used 3.8 vCPU-hours."]}}